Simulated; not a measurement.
{"formula": "Rb4OF2", "space_group": "Pbam", "property": "effective masses", "method": {"name": "r²SCAN+rVV10 without spin–orbit coupling or phonons, as the bare bands' conductivity masses, averaged over each edge's carriers at 300 K", "program": "The DFT code and BoltzTraP2 26.3.1", "known_error": "We have no test on bands as narrow as its holes', whose masses depend strongly on the functional, and whose real carriers often hop as small polarons, while in our tests the electrons' masses of 12 semiconductors were 8% off HSE06's."}, "notes": ["A carrier's mass is the harmonic mean over directions.", "The distance to the next band is the least at one k-point, among the states within 0.1 eV of the edge.", "Values are capped at 50 mₑ. A heavier mass is only rough, and the interpolation's noise can make it far too light.", "Coordinates of k are in the reciprocal axes of the conventional cell.", "The remaining notes are on the crystal's structure and ground state.", "The gap in r²SCAN+rVV10 is typically 20 to 30% too narrow, by our tests."], "structure": {"cell": {"a": 6.962, "b": 11.497, "c": 4.138}, "sites": [["Rb", "4g", 0.1416, 0.2137, 0], ["Rb", "4h", 0.2453, 0.9598, 0.5], ["O", "2a", 0, 0, 0], ["F", "4h", 0.0838, 0.6875, 0.5]], "relaxed_in": "r²SCAN+rVV10", "starting_structure": "a calculated one from the Alexandria database"}, "values": {"electron_mass_mₑ": 0.46, "electron_masses_by_direction_mₑ": {"along a": 0.45, "along c": 0.45, "along b": 0.48}, "electron_density_of_states_mass_mₑ": 0.45, "effective_density_of_conduction_states_at_300_K_per_cm3": 7.7e+18, "conduction_bottom_at": "Γ", "distance_to_the_next_conduction_band_eV": 0.81, "hole_mass_mₑ": 8.3, "hole_masses_by_direction_mₑ": {"along c": 3.0, "along b": "over 50", "along a": "over 50"}, "hole_density_of_states_mass_mₑ": 12, "effective_density_of_valence_states_at_300_K_per_cm3": 1e+21, "valence_top_at": "zone-boundary point k = (0, 0, 0.5)", "distance_to_the_next_valence_band_eV": 0.0}, "ground_state": {"method": "r²SCAN+rVV10", "program": "dft", "energy_above_hull_meV_per_atom": 15, "magnetic_order": "none"}, "notes_on_the_results": {"notes": ["Holes, whose edge lies at the zone-boundary point k = (0, 0, 0.5): 2.98 mₑ along c, 60 along b and 130 along a, with a harmonic mean of 8.34. Their density-of-states mass, with all bands and valleys, is 11.7 mₑ. At the edge's own wavevector, the next band lies 0.03 eV lower. Among the states within 0.1 eV of the edge, that vertical distance falls to zero."]}, "run_times": {"this_property": ["r²SCAN+rVV10 single point with band energies, 5 runs (14 atoms, 30 k-points): from 5 s (bands at 36 k-points) to 34 s (bands at 320 k-points) on 16 vCPUs, summing to 71 s.", "r²SCAN+rVV10 single point with band energies (14 atoms, 30 k-points, bands at 9 k-points): 11 s on 4 vCPUs (Intel Xeon).", "BoltzTraP2, band interpolation and Boltzmann transport (14 atoms, 8 bands, 310 irreducible k-points): 12 s on 4 vCPUs (AMD EPYC).", "Together these used 20 vCPU-minutes."]}}